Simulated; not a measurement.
{"title": "Electromigration: the electrons' wind on dissolved Ir as it jumps into a vacancy of Ag", "method": "Plane-wave PAW DFT, at 570 eV with a Fermi–Dirac smearing of 0.1 eV and no spin–orbit coupling, in a cell of 64 sites at the cold lattice. r²SCAN relaxed this named jump's ends, from shaken starts, and its path, by a nudged elastic band of five images, and searched its start and top for lower electronic states. Other routes through the crystal weren't searched here. On a spline through that band, and with no further relaxation, 13 images (half of them by symmetry) gave self-consistent Hamiltonians on 5×5×5 k-points, which the program projected on s, p and d orbitals on 2×2×2. The highest energy is that of a parabola through the top three. The wind is from our own script, and not from that program. It sets each Hamiltonian into the infinite crystal, solves for the scattered waves at the Fermi level (broadened by 0.06 eV) to all orders, fills them as a current would with one relaxation time for all, and sums their work on the atom and its yielding neighbours. Between images it interpolates the Hamiltonians by a cubic, and takes more points of that wherever the force peaks. PBEsol, RPBE and LAK take the same path, scaled to each one's own volume of the crystal, and start from the same spin state. This is a jump in the bulk, whereas atoms in a thin line mostly move along its boundaries and faces. LAK's energies aren't given.", "our tests": "From cells of 64 sites to ones of 108 or 125, r²SCAN's K changed by 1 to 11% for the own atoms of Al, Cu and Mo, by 9 µΩ·cm (over half of a value near zero) for Rh's, and by 40% for Ni in NiAl. From about 100 sites to twice as many, it changed by 7% for that jump and by 4% for one of Al in CuAl2. Twice as many images changed it by 2% or less for Mn in Cu and Nb in Al3Nb, by 3 and 12 µΩ·cm (17% and nearly all, of values near zero) for Ir in IrAl and Rh in RhSi, and by 6 to 48% for Co in Cu, Rh, Ir, W and Co2Si, whose electronic state seems to switch on the way. A band of 11 images changed it by at most 5% in five crooked jumps, and twice the broadening raised Mo's by 11%. On unrelaxed jumps in PBEsol, a rough second route through the program's own linear response gave the force at the top within about 15% in Cu and Al and 35% in Mo. The single relaxation time is untested, and matters most where electrons and holes nearly cancel.", "lab check": "This method missed its lab check. Against 14 firmly measured effective charges times resistivities, nearly all in noble or simple metals, the main method had the wrong sign in 1 (sodium, whose cold cell distorted), and erred by a factor of 1.7 on average, with a wrong sign counted as tenfold. Against 14 less certain ones it had the wrong sign in 4, and the factor was 3.3. In transition metals its sign was wrong in 3 of 4. Most measurements include the direct force, and laboratories differ severalfold. We found none for Ru, Mo, Rh, Ir, W or a compound.", "host": {"formula": "Ag", "structure": "fcc", "space group": "Fm-3m (225)", "a, b and c in r²SCAN, Å": [4.105, 4.105, 4.105]}, "jump": {"sites": "from the Ag site to another", "length, Å": 2.9, "in units of a, b and c": [0.0, 0.5, 0.5]}, "result": {"about": "K is the current's work over the whole jump, divided by the jump's length, the charge e and the current density. It's negative where the atom is pushed along the electrons' flow, towards the anode, and K over the metal's resistivity is the wind's part of this jump's effective charge Z*. The field's direct force isn't in it. An element's measured Z* combines all the jumps that carry it through the crystal, and a solute's also has the flow of vacancies around it.", "the wind's coefficient K, in µΩ·cm, for a current along the jump": {"r²SCAN": -526, "PBEsol": -513, "RPBE": -556, "LAK": -547}, "K with the Fermi level 0.05 eV lower and higher, in r²SCAN": [-549, -506], "direction": "As calculated, with the current along the jump, the wind pushes it along the electrons' flow in each method, and their range is 8% of their mean.", "the size of its mean force at 10 MA/cm², in r²SCAN, eV/µm": 0.53, "the highest energy over the start, with no current, eV": {"r²SCAN": 1.3, "PBEsol": 1.42, "RPBE": 1.17}, "rates": {"about": "The common logarithm of (kT/h) exp(−E/kT), per second, for this jump once the vacancy is there, with the highest energy as E. The prefactor is assumed, so it may be a power of ten or two off. In our tests, larger cells changed such barriers by up to 7%, or by up to about 2.5 powers of ten at 105 °C.", "105 °C": {"r²SCAN": -4.4, "PBEsol": -6.0, "RPBE": -2.7}, "400 °C": {"r²SCAN": 3.4, "PBEsol": 2.5, "RPBE": 4.4}}}, "along the path, in r²SCAN": {"the atom's progress along the jump at each image, Å": [-0.06, 0.06, 0.24, 0.51, 0.83, 1.14, 1.45, 1.76, 2.08, 2.39, 2.66, 2.84, 2.96], "energy at each image, eV": [0.0, 0.06, 0.22, 0.53, 0.92, 1.2, 1.3, 1.2, 0.92, 0.53, 0.22, 0.06, 0.0], "K in each stretch between images, µΩ·cm": [-300, -359, -424, -501, -591, -661, -661, -591, -501, -424, -358, -298], "its nearest atoms in r²SCAN, Å": {"at the start": ["1 Ag at 2.82", "3 Ag at 2.83", "1 Ag at 2.84", "3 Ag at 2.85", "2 Ag at 2.86", "1 Ag at 2.87"], "at the top": ["4 Ag at 2.67", "4 Ag at 2.99"]}, "the whole defect's resistivity, µΩ·cm per at.%": {"by our script, with Ziman's formula, along the jump": {"at the start": 6.51, "at the middle image": 10.0}, "at the start, as a mean over directions": {"by that formula": 6.07, "by the program's own solver, in r²SCAN": 6.0}}}, "series": ["The electrons' wind on dissolved Ir in conductors for wiring", "The electrons' wind on atoms that jump 2.90 Å into a vacancy of Ag"], "structures, in r²SCAN": {"crystal": {"primitive vectors, Å": [[0.0, 2.0523, 2.0523], [2.0523, 0.0, 2.0523], [2.0523, 2.0523, 0.0]], "atoms, Å": ["Ag 0 0 0"], "supercell, in primitive vectors": [[4, 0, 0], [0, 4, 0], [0, 0, 4]]}, "the jump's two sites, Å": [[0.0, 0.0, 0.0], [0.0, 2.0523, 2.0523]], "the atom and its nearest at the start, from its first site": ["Ir -0.003 -0.043 -0.041", "Ag 0 -2.037 -2.038", "Ag -1.942 2.02 0.048", "Ag -1.942 0.041 2.024", "Ag 1.939 2.02 0.045", "Ag 1.94 0.046 2.022", "Ag 2.036 -2.033 -0.003", "Ag -2.037 -2.041 -0.001", "Ag -2.038 -0.004 -2.038", "Ag 2.035 0.002 -2.04", "Ag 0.002 -2.029 2.023", "Ag -0.003 2.021 -2.029", "Ag -0.001 -4.121 0.001", "Ag -0.001 0.001 -4.122", "Ag -4.09 0.005 0.007", "Ag 4.09 0.01 0.009", "Ag 0.001 0.022 4.112", "Ag 0.001 4.111 0.023"], "the atom and its nearest at the top, from its first site": ["Ir 0 1.026 1.026", "Ag 2.238 -0.005 2.057", "Ag -2.238 2.057 -0.005", "Ag 2.242 2.056 0.001", "Ag -2.242 -0.004 2.052", "Ag -0.006 -1.832 1.904", "Ag 0.006 3.884 0.149", "Ag 0.005 1.906 -1.834", "Ag -0.005 0.146 3.887", "Ag -2.06 2.057 4.045", "Ag 2.06 -0.005 -1.993", "Ag 2.058 2.057 4.051", "Ag -2.059 4.05 2.057", "Ag 2.059 -1.998 -0.005", "Ag -2.058 -0.004 -1.999", "Ag -2.062 -1.997 -0.009", "Ag 2.062 4.05 2.061", "Ag 0 4.055 4.056", "Ag 0 -2.003 -2.004"]}, "run_times": ["r²SCAN relaxation of the perfect crystal (1 atoms): 7 s on 8 vCPUs (AMD EPYC).", "r²SCAN relaxations and nudged elastic band in the DFT code (63 atoms): 6,084 s on 16 vCPUs (Intel Xeon).", "r²SCAN single points along a jump, with their models in local orbitals, in the DFT code (63 atoms): 2,026 s on 16 vCPUs (Intel Xeon).", "PBEsol stresses of the perfect crystal, for its volume, in the DFT code (1 atoms): 8 s on 8 vCPUs (AMD EPYC).", "PBEsol single points along a jump, with their models in local orbitals, in the DFT code (63 atoms): 1,617 s on 16 vCPUs (Intel Xeon).", "RPBE stresses of the perfect crystal, for its volume, in the DFT code (1 atoms): 8 s on 8 vCPUs (AMD EPYC).", "RPBE single points along a jump, with their models in local orbitals, in the DFT code (63 atoms): 2,167 s on 16 vCPUs (Intel Xeon 6975P-C).", "LAK stresses of the perfect crystal, for its volume, in the DFT code (1 atoms): 7 s on 8 vCPUs (AMD EPYC).", "LAK single points along a jump, with their models in local orbitals, in the DFT code (63 atoms): 2,676 s on 16 vCPUs (AMD EPYC 9755).", "r²SCAN residual resistivity in the DFT code (63 atoms): 300 s on 16 vCPUs (Intel Xeon)."]}